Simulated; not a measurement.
{"formula": "Ge4SiSe6", "space_group": "Cc", "property": "spin–orbit splittings at the band edges", "method": {"name": "r²SCAN with spin–orbit coupling", "program": "dft", "known_error": "In our tests on 11 semiconductors with no atom heavier than tellurium, r²SCAN's split-off energies were typically 5% under the measured ones (in Carrier and Wei, arXiv:cond-mat/0403409), while its gaps are usually too narrow, and its spin splittings have had only one test against measurement (Sakano et al., arXiv:1205.3005)."}, "notes": ["The bands, and so the gap, were made self-consistent with spin–orbit coupling, with no atom moved.", "Coordinates of k are in the reciprocal axes of the conventional cell.", "The remaining notes are on the crystal's structure and ground state.", "The gap in r²SCAN+rVV10 is typically 20 to 30% too narrow, by our tests."], "structure": {"cell": {"a": 16.217, "b": 6.899, "c": 13.115, "beta": 124.92}, "sites": [["Ge", "4a", 0, 0.0456, 0], ["Ge", "4a", 0.0143, 0.3965, 0.3014], ["Ge", "4a", 0.1684, 0.1619, 0.7972], ["Ge", "4a", 0.3213, 0.3081, 0.1776], ["Si", "4a", 0.2636, 0.2205, 0.5879], ["Se", "4a", 0.0209, 0.2237, 0.8371], ["Se", "4a", 0.1005, 0.2747, 0.5251], ["Se", "4a", 0.1345, 0.1673, 0.2084], ["Se", "4a", 0.3037, 0.4678, 0.5134], ["Se", "4a", 0.3041, 0.0499, 0.0241], ["Se", "4a", 0.3563, 0.1923, 0.796]], "relaxed_in": "r²SCAN+rVV10", "starting_structure": "a calculated one from the Alexandria database"}, "values": {"r²SCAN_gap_without_the_coupling_eV": 1.35, "r²SCAN_gap_with_the_coupling_eV": 1.28, "valence_top_at": "near k = (0.69, 0.17, 0.13)", "conduction_bottom_at": "near k = (0.48, 0, −0.37)", "valence_spin_splitting_meV": 62, "conduction_spin_splitting_meV": 68}, "ground_state": {"method": "r²SCAN+rVV10", "program": "dft", "energy_above_hull_meV_per_atom": 131, "magnetic_order": "none"}, "notes_on_the_results": {"notes": ["Without the coupling, neither edge is a threefold level that lies clear of the other bands, so no split-off energy is given.", "Spins at the valence edge: the band's two branches lie 62 meV apart. The edge lies 0.199 Å⁻¹ from the zone-boundary point k = (1, 0, 0), where time reversal makes them meet, and 101 meV higher than the band there. That is more than the splitting, so the edge has been moved by something else, and no linear coefficient describes it. Close to that point the band's branches part by 2αk, with α of 0.39 eV Å roughly along [3 0 −1], 0.23 along [0 1 0], and next to nothing at right angles to both, which doesn't count as the edge's.", "Spins at the conduction edge: the band's two branches lie 68 meV apart, with their spins along [0 1 0]. The edge is a valley away from the k-points at which time reversal makes them meet, so it has no linear coefficient. Of such points the band comes nearest to the edge at Γ, 59 meV higher, near which its branches part by 2αk, with α of 0.10 eV Å roughly along [1 0 3], 0.06 along [0 1 0], and next to nothing at right angles to both."]}, "run_times": {"this_property": ["r²SCAN single point, 2 runs (22 atoms): 20 s (24 k-points) and 44 s (72 k-points) on 4 vCPUs.", "r²SCAN single point with band energies (22 atoms, 24 k-points, bands at 54 k-points): 32 s on 16 vCPUs (AMD EPYC).", "r²SCAN single point with band energies (22 atoms, 24 k-points, bands at 28 k-points): 2.5 min on 4 vCPUs (Intel Xeon Platinum 8488C).", "r²SCAN+SOC single point with band energies (22 atoms, 24 k-points, with a search for the band edges over many further k-points): 3.1 min on 16 vCPUs (AMD EPYC).", "Together these used 72 vCPU-minutes."]}}